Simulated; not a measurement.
{"formula": "C22H28I2N4O2PtS2", "space_group": "P-1", "property": "refractive index and optical absorption", "method": {"name": "r²SCAN+rVV10 by independent particles, moved to HSE06's gap, without excitons, local fields, phonons or spin–orbit coupling", "program": "dft", "known_error": "In our tests on three crystals of molecules or rare-gas atoms the refractive index was 6 to 9% too high, partly because their relaxed cells are denser than the measured ones."}, "notes": ["If p, d or f levels of Pt and I form a band edge, spin–orbit coupling mixes them, which can brighten a weak or forbidden transition, though not one that parity forbids, and can shrink the spread between polarisations.", "If this gap lies between the filled and the empty d levels of Pt, excitations within that shell can absorb light far below it.", "The onsets rest on HSE06's gap, which is too narrow in such crystals, and leave out excitons, which lower a real edge and so take back much of that error, or reverse it. In our two tests, that gap lay 0.3 and 0.4 eV above the measured edge of absorption.", "Coordinates of k are in the reciprocal axes of the conventional cell.", "The remaining notes are on the crystal's structure and ground state.", "In a crystal of molecules, the gap in r²SCAN+rVV10 was typically 35 to 45% narrower than by G₀W₀ in our tests.", "With spin–orbit coupling a gap in r²SCAN+rVV10 is usually too narrow, so it needn't be nearer the real one than the gap without."], "caution": "Some of these results are doubtful; see the notes after them.", "values": {"refractive_index_at_long_wavelengths": 1.87, "electronic_permittivity": 3.49, "refractive_index_at_589_nm": 1.94, "refractive_index_at_589_nm_by_polarisation": {"at 41° from a": 1.78, "at 40° from b": 2.0, "at 18° from c": 2.02}, "birefringence_at_long_wavelengths": 0.217, "birefringence_at_589_nm": 0.24, "abbe_number": 15, "onset_of_direct_absorption_at_1_per_μm_eV": 3.32, "onset_above_band_gap_eV": 0.06, "onset_of_direct_absorption_at_10_per_μm_eV": 3.54, "direct_absorption_at_589_nm_per_μm": 0, "efficiency_of_an_ideal_solar_cell_0.5_μm_thick_by_direct_absorption_percent": 2.1}, "structure": {"cell": {"a": 7.287, "b": 10.175, "c": 10.427, "alpha": 67.63, "beta": 74.28, "gamma": 70.28}, "sites": [["N", "2i", 0.0601, 0.1207, 0.2314], ["N", "2i", 0.2434, 0.9221, 0.3882], ["H", "2i", 0.0173, 0.4581, 0.35], ["H", "2i", -0.0064, 0.1494, 0.1471], ["H", "2i", 0.1666, 0.2817, 0.7536], ["H", "2i", 0.1911, 0.6686, 0.9226], ["H", "2i", 0.2395, 0.999, 0.4301], ["H", "2i", 0.2568, 0.6986, 0.4819], ["H", "2i", 0.2961, 0.4411, 0.4706], ["H", "2i", 0.349, 0.4205, 0.3025], ["H", "2i", 0.3628, 0.2183, 0.9393], ["H", "2i", 0.3729, 0.4126, 0.0223], ["H", "2i", 0.3659, 0.7898, 0.6353], ["H", "2i", 0.4299, 0.176, 0.4954], ["H", "2i", 0.4587, 0.74, 0.3502], ["H", "2i", 0.4895, 0.519, 0.6473], ["Pt", "1a", 0, 0, 0], ["C", "2i", 0.0455, 0.2269, 0.2883], ["C", "2i", 0.0674, 0.5117, 0.7323], ["C", "2i", 0.0707, 0.6222, 0.7796], ["C", "2i", 0.1532, 0.9732, 0.2783], ["C", "2i", 0.1703, 0.3671, 0.7903], ["C", "2i", 0.1814, 0.5859, 0.8848], ["C", "2i", 0.2801, 0.3312, 0.895], ["C", "2i", 0.286, 0.4409, 0.9414], ["C", "2i", 0.3573, 0.7702, 0.4396], ["C", "2i", 0.4149, 0.4066, 0.3906], ["C", "2i", 0.4697, 0.7526, 0.5504], ["O", "2i", 0.1244, 0.1971, 0.3897], ["S", "2i", 0.1548, 0.8586, 0.194], ["I", "2i", 0.348, 0.9496, 0.841]], "relaxed_in": "r²SCAN+rVV10", "starting_structure": "a measured one from the Crystallography Open Database"}, "ground_state": {"method": "r²SCAN+rVV10", "program": "dft", "energy_above_hull_meV_per_atom": 161, "magnetic_order": "none"}, "notes_on_the_results": {"notes": ["Every transition is moved up by 0.83 eV, which makes the least direct gap 3.25 eV, as in HSE06. That is also its band gap.", "The transition across r²SCAN+rVV10's least direct gap, at the zone-boundary point k = (0.5, 0, 0), is forbidden or nearly so: its Kane energy 2|p|²/m is under 0.01 eV. The first transition at that point whose mean Kane energy is 1 eV or more lies 1.41 eV higher.", "Some polarisation reaches 1 per μm at 3.28 eV, and at 3.49 eV all of them do, a spread of 0.21 eV. The first polarisation lies at 20° from b and the last at 49° from b, 55° apart.", "Up to 10 eV, the mean ε₂, smoothed by 0.1 eV, has 5 peaks, of which the lowest in energy and the most prominent are 1.1 at 3.6 eV, 3.9 at 4.9 eV, 3.7 at 5.6 eV and 2.4 at 8.3 eV.", "Spin–orbit coupling, which is left out, narrows the least direct gap by 0.27 eV, and may move the onsets by as much."]}, "run_times": {"this_property": ["HSE06 single point with band energies (61 atoms, 18 k-points, bands at 6 k-points): 50 s on 32 vCPUs (Intel Xeon).", "r²SCAN+rVV10 single point with independent-particle optics (61 atoms, 36 k-points, 266 bands, k·p interpolation between the k-points): 94 s on 16 vCPUs (Intel Xeon).", "r²SCAN+rVV10 single point with independent-particle optics (61 atoms, 36 k-points, 1 k-point for the optics, 86 empty bands): 45 s on 16 vCPUs (Intel Xeon).", "Together these used 64 vCPU-minutes."]}}